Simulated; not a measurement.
{"formula": "Sr2MnTiO6", "space_group": "P4/mmm", "property": "orbital make-up of the electronic states", "method": {"name": "r²SCAN+U (U = 1.7 eV on Mn and 1.4 eV on Ti), with Löwdin's projections of the states", "program": "our DFT code", "known_error": "In our tests on eleven compounds of Cr to Ni, VASP's U, which acts on other orbitals than our DFT code's, gave the d states 1 to 9 points more of the valence edge, in one made the lowest empty state another band's, and moved the d states' centre up by up to 0.4 eV and the anion's p down by up to 0.6 in the five where those were compared, while another choice of orbitals often changes a share by 10 to 60% of itself."}, "notes": ["Our DFT code projects the states on free atoms' orbitals, made orthogonal by Löwdin's method, and our own script averages over energy, so counts and shares are approximate.", "A shell's centre is the mean energy of the middle 80% of its filled states, over all its element's atoms, and its marks are the means around their 10% and 90% points. Its count includes its share of the bonds, so a formally empty shell has one too.", "What a shell has below the lowest energy that is counted, as in the 2s bands of N, O and F, is left out, so its count can be short.", "Energies are from the valence-band top, and states are counted down to −12 eV. A shell may have gaps between its marks, so its centre is a mean and needn't be a level. Weight in a distant band can pull a mark far out, and the centre too.", "The U lowers the filled states of the shell that it acts on and raises the empty ones, so these figures depend on its size.", "The shares of the highest filled and the lowest empty state are means over any states that are degenerate with them. Those within 0.3 eV can differ, since a flatter band nearby can outweigh that state.", "The rest of the states lies in shells that aren't named, such as most elements' outer s, or in no orbital, as between the atoms. Most metals' empty p shells aren't projected on, so their neighbours' counts and shares take in part of that weight.", "The empty d shell of Sr is projected on for the shares, and not for the counts.", "The d shell of Sr is wide enough to take in part of the neighbours' states, so its weight in the filled states can be too high.", "The remaining notes are on the crystal's structure and ground state.", "In our tests on oxides, the gap in r²SCAN with a U missed measured ones by 0.5 eV on average, and was about as often too wide as too narrow.", "r²SCAN+U can choose the wrong magnetic order, or give one to a crystal that really has none."], "values": {"filled_shells": {"Mn 3d": {"electrons_per_atom": 4.8, "centre_eV": -4.18, "lower_mark_eV": -5.3, "upper_mark_eV": -1.2}, "Ti 3d": {"electrons_per_atom": 2.0, "centre_eV": -3.5, "lower_mark_eV": -4.9, "upper_mark_eV": -1.6}, "O 2p": {"electrons_per_atom": 5.1, "centre_eV": -2.39, "lower_mark_eV": -4.7, "upper_mark_eV": -0.6}}, "shares_within_0.3_eV_of_the_valence_band_top_percent": {"O 2p": 97, "Sr 4d": 1, "the rest": 1}, "shares_within_0.3_eV_of_the_conduction_band_bottom_percent": {"Mn 3d": 70, "O 2p": 16, "Ti 3d": 4, "the rest": 10}, "shares_of_the_highest_filled_state_percent": {"O 2p": 99, "the rest": 1}, "shares_of_the_lowest_empty_state_percent": {"Mn 3d": 74, "O 2p": 10, "Ti 3d": 6, "the rest": 11}}, "structure": {"cell": {"a": 5.441, "c": 3.863}, "sites": [["Sr", "2e", 0, 0.5, 0.5], ["Mn", "1a", 0, 0, 0], ["Ti", "1c", 0.5, 0.5, 0], ["O", "1b", 0, 0, 0.5], ["O", "1d", 0.5, 0.5, 0.5], ["O", "4j", 0.2461, 0.2461, 0]], "relaxed_in": "r²SCAN+U (U = 1.7 eV on Mn and 1.4 eV on Ti)", "starting_structure": "a calculated one from the Materials Project"}, "ground_state": {"method": "r²SCAN+U", "program": "our DFT code", "energy_above_hull_meV_per_atom": 10, "magnetic_order": "antiferromagnetic"}, "notes_on_the_results": {"notes": ["The remaining notes are on the crystal's structure and ground state.", "The crystal lies 10 meV per atom above another structure of this formula, one from the Materials Project in space group Fm-3m."]}, "run_times": {"this_property": ["Our DFT code, r²SCAN+U single point with density of states, 2 runs (20 atoms, 5×5×5 k-mesh, 10×10×10 k-mesh for the density of states, spin-polarised): 26 to 29 s each on 16 vCPUs (AMD EPYC).", "Of these, the runs added for the analysis of the shells (methods run: r²SCAN+U) used 7.7 vCPU-minutes.", "Of these, the runs added for the analysis of the band edges (methods run: r²SCAN+U) used 6.9 vCPU-minutes.", "A calculation may also rest on runs that weren't added for it."]}}